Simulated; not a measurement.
{"formula": "Sn2O(CN2)", "space_group": "Pccn", "property": "point defect", "of": {"defect": "N on Sn's site"}, "method": {"name": "r²SCAN supercell at one k-point, searched from several starting structures in PBEsol, corrected for its size, and set against HSE06's band edges", "program": "VASP 6.6.1, with our DFT code for the band edges and the permittivity, and pydefect 0.10.1 for the correction"}, "notes": ["Charges from +1 to −1 were calculated, in a supercell of 96 atoms whose images lie 11.1 Å apart. There, at one mean-value k-point, away from Γ, VASP relaxed ten defect structures with PBEsol, and then, with r²SCAN, the best at each charge that the defect held. A relaxation stops, often at its first step in the second functional, once it is predicted to gain under 4 meV more in the first or 8 meV in the second, and that gain is counted. One that runs out of steps may have up to 50 meV left. The size correction (after Kumagai and Oba) uses a static permittivity of 12 to 69 by axis.", "Only the nearest neighbours are listed, so longer bonds may be left out.", "The remaining notes are on the crystal's structure and ground state.", "The gap in r²SCAN is typically 20 to 30% too narrow, by our tests."], "caution": "Some of these results are doubtful; see the notes after them.", "structure": {"cell": {"a": 5.46, "b": 13.506, "c": 5.561}, "sites": [["Sn", "8e", 0.0476, 0.1505, 0.4651], ["C", "4a", 0, 0, 0], ["O", "4c", 0.25, 0.25, 0.2504], ["N", "8e", 0.1231, 0.0665, 0.0874]], "relaxed_in": "r²SCAN", "starting_structure": "a calculated one from the Materials Cloud three-dimensional crystals database, as copied in the data set Massive Atomic Diversity"}, "values": {"host_band_gap_eV": 2.0, "stable_charges": [0, -1], "transition_levels": [{"charges": "0/-1", "above_valence_band_eV": 0.01, "below_conduction_band_eV": 1.98, "kind": "shallow acceptor"}], "formation_energy_with_fermi_level_at_valence_band_top_eV": {"0": 3.17, "-1": 3.18}, "formation_energy_with_fermi_level_in_mid_gap_eV": 2.19, "growth_for_these_energies": {"chemical_potentials_from_elements_at_0_K_eV": {"N": 0.0, "Sn": 0.0}, "in_equilibrium_with": ["the phases into which the crystal would decompose, in its place", "elemental Sn"]}}, "ground_state": {"method": "r²SCAN", "program": "our DFT code", "energy_above_hull_meV_per_atom": 78, "magnetic_order": "none"}, "notes_on_the_results": {"notes": ["Aligned by the mean electrostatic potential, HSE06's valence-band top lies 0.24 eV below r²SCAN's, and its conduction-band bottom 0.19 eV above r²SCAN's, whose gap is 1.56 eV with the supercell's settings. These values leave out spin–orbit coupling, which hardly changes the ground state's gap. Unless it is said below, a deep level stays put while those edges move, so its depth changes by that edge's shift.", "The level (0/−1) is shallow: no deeper state of its hole was found by a search that began in PBEsol, and a hydrogen-like model with a calculated band mass of 0.61 free-electron masses binds it by roughly 0.012 eV.", "At a charge of −1, it has 1 N at 1.11 Å, where Sn had 2 O at 2.11 to 2.35 Å and 2 N at 2.23 to 2.42 Å (of which 2 O are now 2.98 to 3.04 Å away and 1 N is now 3.44 Å away), and lies 1.1 Å off the site, and one N atom has moved 2.3 Å off its site.", "By these energies the crystal can't form from N₂ and O₂ at 1000 K and 1 bar (−1.03 eV for N and −1.10 eV for O), so, of the growths that its competing phases allow, the one that needs the least of those gases is taken, whether or not it is the best. These energies put the crystal 73 meV per atom above its competing phases of other formulas, so it is taken as level with them, which narrows the chemical potentials' range or fixes them.", "With the Fermi level at the valence-band top, the formation energy is 4.80 eV at a charge of +1. By these runs that charge is never stable, and in a larger cell the defect may not keep it.", "No growth is in equilibrium with so unstable a crystal. Its own atoms' chemical potentials are on average 0.07 eV higher than those that are used, and one element's may be many times that, which would shift the formation energies, but not the levels."], "on_the_method": {"known_error": "This sort of defect wasn't checked systematically, but donors' levels deeper than 0.1 eV were 0.4 eV from measured ones on average, and anion vacancies' 0.6 eV; formation energies were 0.5 eV off for Schottky and Frenkel pairs, nearly all in halides, and a like calculation of neutral oxygen vacancies was 0.8 eV off."}}, "run_times": {"this_property": ["Our DFT code, r²SCAN single point (24 atoms, 24 k-points): 17 s on 4 vCPUs (AMD EPYC).", "Our DFT code, HSE06 single point with band energies (24 atoms, 24 k-points, bands at 3 k-points): 3.6 min on 16 vCPUs (AMD EPYC).", "Our DFT code, r²SCAN single point with band energies (24 atoms, 64 k-points, bands at 4 k-points): 27 s on 4 vCPUs (AMD EPYC).", "Our DFT code, r²SCAN DFPT Γ-point phonons, permittivity and Born charges with their ground state (24 atoms, 40 k-points, further k-points of its own for the field's response): 1.8 min on 16 vCPUs (AMD EPYC).", "Our DFT code, r²SCAN DFPT Γ-point phonons with their ground state (24 atoms, 168 k-points): 3.5 min on 16 vCPUs (AMD EPYC).", "pydefect, finite-size charge corrections, 13 runs: 2 to 3 s each on 4 vCPUs, summing to 30 s.", "Its runs, timed or not, include those on the perfect crystal, and any on an element, but not those behind its hull of competing phases."]}}